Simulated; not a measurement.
{"formula": "Rb2YGaCl6", "space_group": "R-3", "property": "relaxed structure and formation energy", "method": {"name": "r²SCAN+rVV10", "program": "dft"}, "notes": ["A learned potential took the relaxation's first steps, and DFT finished it. No distortion of lower symmetry was looked for, except any that an order of spins or orbitals brings, so the crystal may be unstable against one.", "The hull is built from a list of measured and predicted phases of these elements, in the same method. Most of those were relaxed by a learned potential and then loosely by DFT, which in a few left the potential's cell as it was.", "In our tests the cohesive energies of 22 transition metals missed by 0.4 eV per atom on average, and a compound carries its elements' errors in proportion.", "Our list of phases has no other structure of this formula, so none was compared.", "The gap of a halide in r²SCAN+rVV10 is typically 25 to 35% too narrow, by our tests."], "structure": {"cell": {"a": 7.826, "c": 17.476}, "sites": [["Rb", "6c", 0, 0, 0.2506], ["Y", "3a", 0, 0, 0], ["Ga", "3b", 0, 0, 0.5], ["Cl", "18f", 0.029, 0.4311, 0.752]], "relaxed_in": "r²SCAN+rVV10", "before_relaxation": {"source": "a calculated one from the Alexandria database", "space_group": "R-3", "cell": {"a": 7.897, "c": 18.57}, "sites": [["Rb", "6c", 0, 0, 0.2401], ["Y", "3a", 0, 0, 0], ["Ga", "3b", 0, 0, 0.5], ["Cl", "18f", 0.0293, 0.4359, 0.7491]]}}, "values": {"formation_energy_eV_per_atom": -2.18, "energy_above_hull_meV_per_atom": 82, "cohesive_energy_eV_per_atom": 3.87, "band_gap_eV": 3.76, "gap_is_direct": true, "least_direct_gap_eV": 3.76, "density_g_per_cm3": 2.91, "volume_Å3_per_atom": 30.9, "magnetic_order": "none", "dimensions_of_bonding": 3, "is_polar": false, "nearest_neighbours_Å": {"Y–Cl": 2.63, "Ga–Cl": 2.91, "Rb–Cl": 3.27}, "neighbours": {"Rb": "9 Cl (3 at 3.27, 3 at 3.61 and 3 at 3.88 Å) [3 more Cl at 4.57 Å]", "Y": "6 Cl at 2.63 Å [YCl₆ octahedron]", "Ga": "6 Cl at 2.91 Å [GaCl₆ octahedron, angles 82 to 98°]", "Cl": "1 Y at 2.63 Å, 1 Ga at 2.91 Å and 3 Rb (1 at 3.27, 1 at 3.61 and 1 at 3.88 Å)"}, "lowest_mixture_of_other_formulas": [{"formula": "Rb2YCl5", "space_group": "Pnma", "share_of_atoms": 0.533, "formation_energy_eV_per_atom": -2.575, "structure_is_from": "Alexandria"}, {"formula": "RbGaCl3", "space_group": "P-1", "share_of_atoms": 0.25, "formation_energy_eV_per_atom": -1.769, "structure_is_by_analogy": true}, {"formula": "RbY2Cl7", "space_group": "Pnma", "share_of_atoms": 0.167, "formation_energy_eV_per_atom": -2.672, "structure_is_from": "the Materials Project"}, {"formula": "Ga", "share_of_atoms": 0.05}], "energy_above_that_mixture_meV_per_atom": 82}, "notes_on_the_results": {"notes": ["Through its 6 Cl, Y shares corners with 6 Ga. Through its 6 Cl, Ga shares corners with 6 Y. That count leaves out Rb.", "The formation energy is relative to bcc Rb, hcp Y (ferromagnetic in r²SCAN+rVV10, unlike the real metal; the moments lower that metal by about 40 meV per Y atom), α-Ga and Cl₂ molecules.", "No moments survive from a start with parallel spins.", "The band gap is direct, at the zone-boundary point k = (0, 0, 1.5). The valence bands are as high at the zone-boundary point k = (0.5, 0, 0.5), to within 0.01 eV. Here k is in the reciprocal axes of the conventional cell."], "on_the_method": {"known_error": "On compounds with a large volume per atom in our tests, it missed measured formation enthalpies by 0.06 eV per atom and volumes by 1.7% on average. Its competing phases and elements may have used any of our builds. Put on one zero, their energies agreed within 0.13 meV per atom in nine of ten, but about one magnetic run in fifty ended in another state."}}, "run_times": {"relaxation_and_ground_state": ["The learned potential PET-MAD, first guess at the structure, which DFT may not use (10 atoms): 8 s on 4 vCPUs (AMD EPYC).", "r²SCAN+rVV10 single point (10 atoms, 3×3×3 k-mesh, spin-polarised): 15 s on 4 vCPUs (Intel Xeon).", "r²SCAN+rVV10 relaxation (10 atoms, 3×3×3 k-mesh, 7 steps): 16 s on 4 vCPUs (Intel Xeon).", "r²SCAN+rVV10 relaxation (10 atoms, 5×5×5 k-mesh, 2 steps): 4 s on 16 vCPUs (Intel Xeon).", "r²SCAN+rVV10 single point with band energies (10 atoms, 3×3×3 k-mesh, bands at 48 k-points): 6 s on 16 vCPUs (Intel Xeon).", "r²SCAN+rVV10 single point with band energies (10 atoms, 3×3×3 k-mesh, bands at 27 k-points): 17 s on 4 vCPUs (Intel Xeon).", "Together these used 6.4 vCPU-minutes."]}}